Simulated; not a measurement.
{"material": "amorphous SiO₂/largely crystalline HfO₂ with an oxide layer of 75% Ge and 25% Po", "family": "dipole layers between amorphous silica and largely crystalline hafnia", "design": {"dopant": "Po", "codopant": "Ge", "share": 75}, "added_cations_1e14_per_cm2": {"Ge": 5.44, "Po": 1.81}, "method": "Learned potentials made this structure. NEP89 quenched the two films, and PET-MAD relaxed them, and then, with every mass set to 25 u, melted the middle of the stack at 5000 K, held it at 3200 K for 4.5 ps, cooled it to 1400 K in 9 ps and then to 100 K, and relaxed it. r²SCAN in our DFT code at 500 eV (PAW, Γ point, dipole correction) then relaxed it for up to 12 steps, towards 0.12 eV/Å. Atoms tagged 0 stayed where the potentials put them, and those tagged 2 moved as one body. The undoped stacks' and crystalline oxides' values were calculated beforehand in our DFT code, with the same PAW files. A threshold shift is the vacuum step of a blank, which is the same stack with a layer of HfO₂, less this stack's.", "check_against_measurements": {"summary": "This method missed its check against measured shifts twice. At first, against the stack with no layer, only three of La, Al, Y, Mg and Sc had the right sign, where four were asked. The blank was brought in after that, and Ti, Ta, Sr and three lanthanides were tried, the last with Y standing in for them in the melt. Differences between layers were then 0.32 V off (root mean square), where 0.25 was allowed and predicting no change gives 0.44. Against the blank, ten of the 11 shifts were too negative, and two of the three measured as positive weren't reproduced. The most negative shift was about twice the largest reported for it, and for the four new elements with negative measured shifts, differences were no better than predicting none. So the check supports a large change's direction, and not its size. Most measured doses are unknown, and two values are inferred from abstracts. The other elements, and the gap, thickness and energy, are unchecked.", "properties": {"threshold shift": {"bar": "missed, with differences between layers 0.32 V off, where 0.25 was allowed and predicting no change gives 0.44, and two of three measured positive shifts not reproduced", "least_change_taken_as_resolved": "0.75 V"}}}, "limits": "There is no silicon channel, gate metal or fixed charge, and the layer was put at the interface by hand. The potentials have no explicit long-range electrostatics. PET-MAD's energies favour large dipoles more than r²SCAN's do, so it probably exaggerates differences between layers. The slab's free faces can set its gap. The melt's height is fixed by an assumed volume for each oxide, which the added thickness mostly repeats.", "zero_of_the_shifts": "The blank only adds HfO₂ to HfO₂, which should shift nothing, yet its vacuum step lies 0.26 ± 0.05 V from that of the stack with no layer, for an unknown cause. So the zero of these shifts is unsure by about that much, and those from the blank were mostly more negative than the measured ones.", "cells": 126, "threshold_shift_V": {"mean": -0.609, "standard_error": 0.074}, "added_thickness_angstrom": {"mean": 2.838, "standard_error": 0.025}, "slab_gap_r2SCAN_plus_HSE06_opening_eV": {"mean": 4.006, "standard_error": 0.061}, "energy_per_cation_from_crystalline_oxide_eV": {"mean": 0.278, "standard_error": 0.033}, "single_cells_shifts_V": [-0.65, -1.17, -1.28, -0.73, -2.18, -1.38, -0.24, -1.09, 0.25, -0.45, -1.64, 1.68, -1.1, -0.34, 0.8, -0.87, -0.64, -0.84, -0.59, -0.17, -0.65, -0.62, 0.41, -1.41, -0.44, -0.33, -0.33, -2.01, -0.58, 0.55, 0.2, -1.72, -0.47, -0.98, 0.08, -1.9, -0.01, -0.69, -0.48, -0.56, 0.13, -1.45, 1.24, -1.1, -1.51, -0.48, -1.13, 1.03, -1.95, -1.27, -1.09, 1.12, -0.82, 0.16, -1.51, -1.08, -1.17, -1.13, -0.98, -1.78, -0.55, -0.28, -1.0, 0.27, -0.41, -0.25, -0.88, -0.22, -1.21, -0.96, 0.58, 0.62, -0.07, 0.43, 0.31, -0.09, -1.29, 0.12, -0.3, -1.96, 0.24, -1.77, -0.5, -0.75, -1.67, -1.46, 0.04, -0.72, -2.0, -0.05, -0.46, -1.33, 0.57, -0.28, 1.34, -1.06, -0.85, 0.01, -2.16, -1.12, -0.88, -0.1, 0.16, -0.27, -0.4, -0.37, 0.13, -1.12, 0.73, -0.7, -0.84, -1.95, -0.45, -0.56, -2.53, -1.74, -0.46, -0.26, -1.9, -1.13, 1.34, -0.64, -0.41, -1.38, 0.24, -0.81], "report": "Means over 126 cells, each ± its standard error. Learned potentials melted, quenched and relaxed them, and r²SCAN relaxed their middles further.\nLeft out: 2 because the gap was under 0.2 eV.\nThreshold shift from the blank: −0.61 ± 0.07 V. Single cells scatter by 0.83 V, with quartiles of −1.13, −0.60 and −0.10 V.\nThat is a dipole of −0.22 ± 0.03 D for each added cation, counted positive where the hafnia's side is positive.\nFrom the stack with no layer, the shift would be −0.35 ± 0.08 V. The check against measurements didn't settle which zero is better.\nFormal ionic charges on the same atoms, with no electronic screening, would give −3.27 ± 0.36 V from the blank.\nIn 4 of the cells, HSE06 at fixed atoms moves the shift by −0.05 ± 0.02 V. That isn't included.\nNo measured shift was compared for Ge.\nNo measured shift was compared for Po.\nGe: effective coordination number 4.1, with Ge–O bonds of 1.77 Å. Of its oxygens, 25% also bind Si and 57% Hf. Its depths have a standard deviation of 2.1 Å.\nPo: effective coordination number 3.6, with Po–O bonds of 2.07 Å. Of its oxygens, 32% also bind Si and 47% Hf. Its depths have a standard deviation of 1.9 Å.\nAgainst the stack with no layer, Si–O–Si bridges change by −1.2 ± 0.2 a cell, and oxygens on just one Si by +2.5 ± 0.4. Against the blank, whose HfO₂ itself opens about two bridges, they change by +0.8 ± 0.2 and −1.6 ± 0.4.\nThickness added to the stack with no layer: +2.84 ± 0.03 Å. The melt was held 2.68 Å taller, by an assumed 36.9 Å³ for each added cation with its oxygen, so this thickness mostly repeats an input.\nGap of the whole slab: 4.01 ± 0.06 eV, against 5.09 in the blank. It is r²SCAN's mean of 3.01 eV, plus the 0.99 eV that HSE06 adds in 4 of the cells.\nIn r²SCAN the highest filled state lies 95% on O, with 42% in the two unmelted outer layers. In r²SCAN the lowest empty state lies 47% on O, 41% on Po, 6% on Hf, with 4% in the two unmelted outer layers. A state's shares are as our DFT code divides it among the atoms, and another division would give other shares.\nEnergy to take in a cation from GeO₂ (space group 136, relaxed in r²SCAN in VASP) and PoO₂ (space group 225, relaxed in r²SCAN in VASP): +0.28 ± 0.03 eV. It includes what the fast quench leaves in the glass.\nr²SCAN's root mean square force on the melted atoms was 0.31 eV/Å before it relaxed them. The largest force left in a cell has a median of 0.10 eV/Å, and is at most 3.29.", "run_times": ["melt and quench of 2 cells with the learned potential PET-MAD, 64 runs (168 atoms): 3,401 to 5,595 s each on 4 vCPUs (AMD EPYC, Intel Xeon).", "r²SCAN relaxation in our DFT code, 128 runs (168 atoms): 415 to 2,333 s each on 16 vCPUs (AMD EPYC, Intel Xeon).", "HSE06 single point in our DFT code, 4 runs (168 atoms): 967 to 1,011 s each on 16 vCPUs (AMD EPYC)."]}